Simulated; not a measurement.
{"formula": "Al2CrS4", "space_group": "I-4", "property": "surface energy and band edges", "of": {"face": "(1 0 1)", "terminations": ["S, with Al at 0.49 Å, S at 1.10 Å, Al at 1.71 Å, S at 2.21 Å and Cr at 2.93 Å beneath it as cut", "S, with Cr at 0.61 Å beneath it as cut"]}, "method": {"name": "r²SCAN on a slab", "program": "dft"}, "notes": ["The cut breaks 3.2 Al–S (2.26 Å) and 3.2 Cr–S (2.42 Å) bonds per nm², for the two new faces together.", "The slab's two sides differ, so its energy and stress are their means, and any pair of numbers is in the order of the terminations.", "The slab is bare and stoichiometric. A learned potential (PET-OMat) chose its cut.", "The remaining notes are on the crystal's structure and ground state.", "r²SCAN can choose the wrong magnetic order, or give one to a crystal that really has none."], "caution": "Some of these results are doubtful; see the notes after them.", "values": {"mean_surface_energy_J_per_m2": null, "ionisation_energy_eV": null, "electron_affinity_eV": null}, "structure": {"cell": {"a": 5.701, "c": 9.43}, "sites": [["Al", "2a", 0, 0, 0], ["Al", "2c", 0, 0.5, 0.25], ["Cr", "2b", 0, 0, 0.5], ["S", "8g", 0.2265, 0.2494, 0.1253]], "relaxed_in": "r²SCAN", "starting_structure": "a calculated one from the Alexandria database", "slab": {"atoms": 42, "thickness_A": 29.3, "surface_cell": {"a": 5.7, "b": 6.2, "gamma": 117.4}}}, "ground_state": {"method": "r²SCAN", "program": "dft", "energy_above_hull_meV_per_atom": 64, "magnetic_order": "antiferromagnetic"}, "notes_on_the_results": {"notes": ["As cut, the slab has an electric field inside, from a polar cut or from charge that passes between its sides, and it wasn't relaxed. Another termination of this face needn't have one. Such a field tilts a slab's levels, and makes its energy depend on its thickness. So its figures are unreliable, and none is given as a value.", "The remaining notes are on the crystal's structure and ground state.", "Another structure of this formula, one from the Materials Project in space group Imma, lies 31 meV per atom below the crystal.", "Without a U, the gap in r²SCAN of a compound with moments on an open d shell can be several times too narrow."], "on_the_method": {"known_error": "None applies, since it gives no value."}}, "run_times": {"this_property": ["The learned potential PET-OMat, first guess at the structure, which DFT may not use (14 atoms): 8 s on 4 vCPUs (Intel Xeon).", "The learned potential PET-OMat, screening and relaxations of candidate slabs, 4 runs (at most 96 atoms): from 84 s (1 face) to 6.5 min (13 faces) on 16 vCPUs, summing to 11 min.", "r²SCAN single point, 25 runs (spin-polarised): from 21 s (14 atoms, 100 k-points) to 21 min (70 atoms, 54 k-points, cell with vacuum) on 16 vCPUs, summing to 1.8 h.", "r²SCAN single point, 2 runs (140 atoms, 30 k-points, spin-polarised, cell with vacuum): 8.0 to 8.9 min each on 32 vCPUs (AMD EPYC).", "r²SCAN relaxation in a fixed cell, 7 runs (spin-polarised, cell with vacuum): from 92 s (84 atoms, 4 k-points, 7 steps) to 22 min (84 atoms, 6 k-points, 14 steps) on 16 vCPUs, summing to 67 min.", "r²SCAN relaxation in a fixed cell (140 atoms, 12 k-points, spin-polarised, cell with vacuum, 18 steps): 14 min on 32 vCPUs (AMD EPYC).", "r²SCAN single point with band energies, 3 runs (spin-polarised): from 14 s (14 atoms, 75 k-points, bands at 1 k-point) to 11 min (70 atoms, 45 k-points, bands at 17 k-points, cell with vacuum) on 16 vCPUs (Intel Xeon), summing to 20 min.", "r²SCAN single point with band energies (14 atoms, 24 k-points, bands at 1 k-point, spin-polarised): 9 s on 4 vCPUs (AMD EPYC).", "r²SCAN single point with band energies (140 atoms, 30 k-points, bands at 14 k-points, spin-polarised, cell with vacuum): 8.6 min on 32 vCPUs (AMD EPYC).", "HSE06 single point with band energies (14 atoms, 24 k-points, bands at 5 k-points, spin-polarised): 50 s on 16 vCPUs (Intel Xeon).", "HSE06 single point (84 atoms, 4 k-points, spin-polarised, cell with vacuum): 5.9 min on 16 vCPUs (AMD EPYC).", "Together these used 78 vCPU-hours.", "These runs were for 6 cuts of its faces together."]}}